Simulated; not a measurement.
{"formula": "Cs2LiAl3F12", "space_group": "R-3m", "property": "point defect", "of": {"defect": "Al vacancy"}, "method": {"name": "r²SCAN supercell at one k-point, searched from several starting structures in PBEsol, corrected for its size, and set against HSE06's band edges", "program": "VASP 6.6.1, with our DFT code for the band edges and the permittivity, and pydefect 0.10.1 for the correction"}, "notes": ["Charges from +3 to −3 were calculated, in a supercell of 72 atoms whose images lie 9.9 Å apart. There, at one mean-value k-point, away from Γ, VASP relaxed 42 defect structures with PBEsol, and then, with r²SCAN, the best at each charge that the defect held. A relaxation stops, often at its first step in the second functional, once it is predicted to gain under 4 meV more in the first or 8 meV in the second, and that gain is counted. One that runs out of steps may have up to 50 meV left. The size correction (after Kumagai and Oba) uses a static permittivity of 5.5 to 8.2 by axis.", "Each charge's spin was chosen at a k-point that splits degenerate levels, and in PBEsol unless another came close there, so a higher one may be the true one. Only the nearest neighbours are listed, so longer bonds may be left out.", "The remaining notes are on the crystal's structure and ground state.", "The gap of a halide in r²SCAN is typically 25 to 35% too narrow, by our tests."], "caution": "Some of these results are doubtful; see the notes after them.", "structure": {"cell": {"a": 6.974, "c": 17.488}, "sites": [["Cs", "6c", 0, 0, 0.373], ["Li", "3a", 0, 0, 0], ["Al", "9d", 0.5, 0, 0.5], ["F", "18h", 0.1255, 0.8745, 0.1821], ["F", "18h", 0.1385, 0.8615, 0.9317]], "relaxed_in": "r²SCAN", "starting_structure": "a measured one from the Crystallography Open Database"}, "values": {"stable_charges": null, "transition_levels": null, "formation_energy_with_fermi_level_at_valence_band_top_eV": null, "formation_energy_with_fermi_level_in_mid_gap_eV": null}, "ground_state": {"method": "r²SCAN", "program": "our DFT code", "energy_above_hull_meV_per_atom": 0, "magnetic_order": "none"}, "notes_on_the_results": {"notes": ["The band edges are HSE06's, by our DFT code, 9.6 eV apart. Aligned by the mean electrostatic potential, HSE06's valence-band top lies 1.13 eV below r²SCAN's, and its conduction-band bottom 0.17 eV above r²SCAN's, whose gap is 8.31 eV with the supercell's settings. Unless it is said below, a deep level stays put while those edges move, so its depth changes by that edge's shift.", "The defect's levels aren't settled, since at a charge of +1, 0 and −2 a run didn't finish or didn't settle.", "The study goes on without counting those runs of the defect, so none of the numbers below is settled. As the Fermi level rises through the gap, the defect's charge goes from +1 to −1, then −2, then −3. (+1/−1) isn't settled: at a charge of 0, a state that holds its hole may be missing. Whatever that state's energy, the charges +1 and −1 cross 1.50 eV above the valence-band top and 8.12 eV below the conduction-band bottom, so the acceptor level is at least that deep. The charge of +1 may not be stable at all, since the state at a charge of 0 may lie lower. (−1/−2) isn't settled: it comes out 2.04 eV above the valence-band top and 7.57 eV below the conduction-band bottom, but would move towards the trapped hole's level by as much as that one is too deep. The crossing (−1/−3) doesn't depend on that, and lies 3.95 eV above the valence-band top. (−2/−3) lies 5.86 eV above the valence-band top and 3.75 eV below the conduction-band bottom: its hole traps itself on a single F (one with 3 Cs and 1 Li neighbours). That comes from the closed shell's own orbital, counted from the band edge, which avoids the self-interaction that spreads such a carrier. This level moves with that edge, so HSE06's shift is no part of its depth.", "At a charge of −3, its 6 nearest F (at first 1.75 to 1.84 Å away) move by 0.1 to 0.6 Å outwards. At a charge of −1, with two unpaired electrons and 96% of the atoms' spin on four F, its 6 nearest F (at first 1.75 to 1.84 Å away) move about 0.1 Å outwards. At a charge of +1, one F atom nearby moves 1.3 Å, and then has 1 F at 1.50 Å, while 3 other F atoms move 0.7 to 1.1 Å, and 4 atoms have between them formed 2 F–F bonds of 1.43 to 1.50 Å. At a charge of −2 the defect has the trapped hole. 93% of its orbital is on one F. The F's bond to Li, of 1.81 Å, lengthens by 0.14 Å, and its 3 bonds to Cs, of 2.65 to 2.95 Å, lengthen by between 0.45 and 0.51 Å. The F moves 0.37 Å relative to those neighbours.", "Formation energy, not settled: −0.40 eV with the Fermi level in mid-gap (4.18 eV at the valence-band top and −13.77 eV at the conduction-band bottom), under the conditions of growth that favour the defect most, with a chemical potential, counted from the element at 0 K, of −12.54 eV for Al, in equilibrium with F₂ gas at 1000 K and 1 bar and solid Cs₂LiAlF₆ from the Materials Project. Under the conditions that favour it least, it costs 12.54 eV more. Where the energy is below zero, the defect would form until it had moved the Fermi level.", "At a charge of −2 the defect can capture an electron from the conduction-band bottom, which frees 3.75 eV. Its luminescence isn't settled, since its levels aren't, so these numbers are only for information. The atoms then move, by 10.7 amu^½ Å in mass-weighted distance, and give 1.86 eV to phonons, so the emission peaks at 1.90 eV. Of that relaxation, 0.55 eV is the correction for the cell's size, mostly for the ions' polarisation beyond it. The motion and its forces are only those within the cell. By the forces that set off that motion, the phonons' mean energy is 40 meV, and so the Huang–Rhys factor is 46. That makes the band 0.65 eV wide at half its height in the cold, and 0.80 eV at 300 K. The two states' parabolas cross 0.48 eV up, which is the classical barrier to capture without light. Any error in HSE06's gap passes into these energies.", "At a charge of +1, 0 and −1 at least one starting structure didn't settle, or rearranged the whole cell, and is left out. At a charge of −1 or above, the vacancy's holes can bond the anions around it in many ways. So further starting structures brought those anions together, or moved one towards the empty site. The most promising new structures, if any, were also relaxed in r²SCAN, and count where it finds them clearly lower. A still lower one isn't ruled out.", "These further numbers aren't settled. A state at a charge of 0 isn't counted, since this method can't put a further, loosely held hole on the same footing as the trapped first one. If it is counted, then by r²SCAN's own states, at +3, +2, +1, 0, −1 and −3, without the trapped one, the metastable (0/−1) lies 1.36 eV above the valence-band top."], "on_the_method": {"known_error": "This sort of defect wasn't checked systematically, but donors' levels deeper than 0.1 eV were 0.4 eV from measured ones on average, and anion vacancies' 0.6 eV; formation energies were 0.5 eV off for Schottky and Frenkel pairs, nearly all in halides, and a like calculation of neutral oxygen vacancies was 0.8 eV off."}}, "run_times": {"this_property": ["Our DFT code, r²SCAN single point (18 atoms, 50 k-points): 7 s on 4 vCPUs (AMD EPYC).", "Our DFT code, HSE06 single point with band energies (18 atoms, 3×3×3 k-mesh, bands at 1 k-point): 25 s on 16 vCPUs (AMD EPYC).", "Our DFT code, r²SCAN single point with band energies (18 atoms, 108 k-points, bands at 4 k-points): 10 s on 4 vCPUs (AMD EPYC).", "Our DFT code, r²SCAN DFPT Γ-point phonons, permittivity and Born charges with their ground state (18 atoms, 50 k-points, further k-points of its own for the field's response): 27 s on 16 vCPUs (AMD EPYC).", "pydefect, finite-size charge corrections, 45 runs: 2 to 4 s each on 4 vCPUs, summing to 1.7 min.", "Its runs, timed or not, include those on the perfect crystal, and any on an element, but not those behind its hull of competing phases."]}}